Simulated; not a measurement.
{"formula": "MoRh3", "space_group": "P6_3/mmc", "property": "electron–phonon coupling and superconductivity", "method": {"name": "Harmonic phonons and their coupling to the electrons by linear response in r²SCAN, without spin–orbit coupling, and then the isotropic Eliashberg equations, with an assumed μ* of 0.13, the conventional value (arXiv:cond-mat/9604124), which we take at the phonons' root mean square energy", "program": "dft", "known_error": "In our tests on 39 superconductors it gave 0.3 to 5.5 times the measured transition temperature, and typically 1.3 times, on 20 its λ was typically 1.5 times the value inferred from experiment, and a few metals that hardly superconduct, or don't, got transitions of up to 12 K."}, "notes": ["The mesh of phonons stands for a supercell 13 Å wide. The electrons' smearing of 0.4 eV, with which the phonons were calculated, can hide a weak charge-density wave. For the sums over the Fermi surface, the phonons and their coupling were interpolated onto a much denser mesh.", "Our own script gets the gap at 0 K, which is Δ and not 2Δ, from the isotropic transition by Mitrović's fit, the coherence length from that gap, and the penetration depth from λ and the plasma energy, as means over directions for a crystal without defects."], "caution": "Some of these results are doubtful; see the notes after them.", "structure": {"cell": {"a": 5.46, "c": 4.337}, "sites": [["Mo", "2c", "1/3", "2/3", 0.25], ["Rh", "6h", 0.8331, 0.6662, 0.25]], "relaxed_in": "r²SCAN", "starting_structure": "a measured one from the Crystallography Open Database"}, "values": {"electron_phonon_coupling_lambda": 0.46, "lambda_by_the_element_that_moves": {"Mo": 0.1, "Rh": 0.36}, "three_lowest_branches_share_of_lambda_percent": 14, "most_strongly_coupled_share_of_the_zone_that_gives_half_of_lambda_percent": 46, "superconducting_temperature_K": 1.1, "superconducting_temperature_at_other_mu_star_K": {"0.10": 2.0, "0.16": 0.48}, "superconducting_temperature_anisotropic_K": 1.2, "superconducting_temperature_by_mcmillans_formula_K": 1.2, "superconducting_temperature_by_allen_and_dynes_formula_K": 1.2, "superconducting_gap_meV": 0.16, "gap_spread_percent": 36, "london_penetration_depth_nm": 48, "coherence_length_nm": 340, "sommerfeld_coefficient_with_phonon_enhancement_mJ_per_K2_per_mol_of_formula_units": 12, "states_of_both_spins_at_fermi_level_per_eV_per_atom": 0.85, "plasma_energy_eV": 4.9, "root_mean_square_fermi_speed_1e6_m_per_s": 0.39, "coupling_weighted_logarithmic_mean_phonon_energy_meV": 21, "coupling_weighted_root_mean_square_phonon_energy_meV": 22, "lambda_times_mean_square_phonon_energy_meV2": 230, "phonon_energy_below_which_half_of_lambda_lies_meV": 22, "highest_phonon_energy_meV": 32}, "ground_state": {"method": "r²SCAN", "program": "dft", "energy_above_hull_meV_per_atom": 0, "magnetic_order": "none"}, "notes_on_the_results": {"notes": ["The anisotropic transition temperature is from equations that let the gap vary over the Fermi surface, and follow the density of states away from the Fermi level. At a quarter of that temperature, the middle 90% of the states at the Fermi level have gaps of 0.14 to 0.20 meV, a spread of 36% of their mean.", "With an eighth of the points on the mesh for the Fermi surface, λ comes out 1% higher, and the transition within 0.1 K. The full mesh's density of states is within 3% of the converged one. The phonons' own mesh wasn't refined. The phonons were calculated directly at none of the wavevectors that would double the primitive cell, so an instability there could be missed."]}, "run_times": {"this_property": ["r²SCAN single point, 2 runs (8 atoms): 3 s (150 k-points) and 13 s (972 k-points) on 4 vCPUs.", "r²SCAN relaxation (8 atoms, 441 k-points, 4 steps): 15 s on 4 vCPUs (Intel Xeon 6975P-C).", "r²SCAN DFPT electron–phonon coupling with its ground state, Boltzmann resistivity and Eliashberg equations (8 atoms, 9×9×9 k-mesh, 3×3×3 q-mesh, 20×20×20 fine k- and q-mesh): 7.6 min on 60 vCPUs (AMD EPYC).", "Together these used 7.7 vCPU-hours."]}}